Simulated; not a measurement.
{"formula": "CsNiF3", "space_group": "P6_3/mmc", "property": "effective masses", "method": {"name": "r²SCAN+U without spin–orbit coupling or phonons, as the bare bands' conductivity masses, averaged over each edge's carriers at 300 K", "program": "The DFT code and BoltzTraP2 26.3.1"}, "notes": ["A carrier's mass is the harmonic mean over directions.", "The distance to the next band is the least at one k-point, among the states within 0.1 eV of the edge.", "A density-of-states mass is that of one band with both spins which would hold as many carriers.", "The moments are held in their order, which a real crystal may have lost at 300 K. Another order, even of nearly the same energy, can halve or double a heavy mass.", "These masses can depend strongly on the U, and with the same U two codes differed by a quarter in one of our tests. Real carriers in such a crystal may hop as small polarons, which are left out.", "The remaining notes are on the crystal's structure and ground state.", "In our tests on five chlorides and bromides, the gap in r²SCAN with a U was up to 1.5 eV too narrow. We have tested no fluoride, whose gap may be several eV too narrow.", "r²SCAN+U can choose the wrong magnetic order, or give one to a crystal that really has none."], "caution": "Some of these results are doubtful; see the notes after them.", "values": {"electron_mass_mₑ": 6.2, "electron_masses_by_direction_mₑ": {"in the ab plane": 4.5, "along c": 21}, "electron_density_of_states_mass_mₑ": 6.4, "effective_density_of_conduction_states_at_300_K_per_cm3": 4.1e+20, "conduction_bottom_at": "M", "distance_to_the_next_conduction_band_of_its_spin_eV": 0.0, "distance_to_the_conduction_bottom_of_the_other_spin_eV": 0.18, "hole_mass_mₑ": 13, "hole_masses_by_direction_mₑ": {"in the ab plane": 10, "along c": 37}, "hole_density_of_states_mass_mₑ": 8.6, "effective_density_of_valence_states_at_300_K_per_cm3": 6.4e+20, "valence_top_at": "Γ", "distance_to_the_next_valence_band_of_its_spin_eV": 0.0, "distance_to_the_valence_top_of_the_other_spin_eV": 0.15}, "structure": {"cell": {"a": 6.046, "c": 14.532}, "sites": [["Cs", "2b", 0, 0, 0.25], ["Cs", "4f", "1/3", "2/3", 0.0951], ["Ni", "2a", 0, 0, 0], ["Ni", "4f", "1/3", "2/3", 0.6539], ["F", "6h", 0.5257, 0.0514, 0.25], ["F", "12k", 0.166, 0.332, 0.5785]], "relaxed_in": "r²SCAN+U (U = 2.4 eV on Ni)", "starting_structure": "a calculated one from the Materials Project"}, "ground_state": {"method": "r²SCAN+U", "program": "dft", "energy_above_hull_meV_per_atom": 15, "magnetic_order": "ferrimagnetic"}, "notes_on_the_results": {"notes": ["Two bands of one spin meet at the valence top, to within 5 meV.", "The remaining notes are on the crystal's structure and ground state.", "The crystal lies 15 meV per atom above another structure of this formula, one from the Materials Project in space group R-3m."], "on_the_method": {"known_error": "We have no test on magnets or on bands as narrow as its electrons' and holes', whose masses depend strongly on the functional and the U, and whose real carriers often hop as small polarons."}}, "run_times": {"this_property": ["r²SCAN+U single point with band energies, 6 runs (30 atoms, 108 k-points, spin-polarised): from 22 s (bands at 16 k-points) to 2.0 min (bands at 160 k-points) on 16 vCPUs (AMD EPYC), summing to 8.2 min.", "BoltzTraP2, band interpolation and Boltzmann transport (30 atoms, 37 bands, 67 irreducible k-points): 7 s on 4 vCPUs (AMD EPYC).", "Together these used 2.2 vCPU-hours."]}}